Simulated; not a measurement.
{"formula": "FePaOsO6", "space_group": "C2/c", "property": "magnetic ground state among collinear orders", "method": {"name": "r²SCAN+U (U = 2.5 eV on Fe)", "program": "dft", "known_error": "On oxides and halides with a U in our tests, it told rightly whether a magnet has a net moment or is an antiferromagnet in 158 of 184, missed measured ordered moments by 0.3 μB on average, and gave an order to 10 of 11 that really have none."}, "notes": ["The moments are spins alone, and a site's is that within a sphere whose radius is about 0.4 of its atom's shortest bond. That holds only a third to three quarters of a 4d or 5d ion's spin.", "A label such as O1 counts that element's sites, in the structure's order.", "The values with spin–orbit coupling rest on a further run, with no atom moved and the spins started along c. All the others leave it out.", "Few compounds of Pa have been made, so a missing competing phase is likelier than usual.", "The magnetic orders were compared without spin–orbit coupling, which is strong on Os, and can change which is lowest.", "With a U, an order of the d orbitals can distort a crystal far more than it really does."], "caution": "Some of these results are doubtful; see the notes after them.", "values": {"magnetic_order": "ferrimagnetic", "kind_of_order_is_decided_in_this_method": true, "net_moment_μB_per_formula_unit": 1.0, "magnetisation_T": 0.1, "site_moments_μB": {"Fe": 3.41, "Pa": -0.06, "Os": -1.24, "O1": -0.1, "O3": -0.12, "O2": -0.11}, "with_spin_orbit": {"sizes_of_spin_moments_μB": {"Fe": 3.41, "Os": 1.19}, "net_spin_moment_μB_per_formula_unit": 1.1}, "without_it_on_the_same_k_points": {"sizes_of_spin_moments_μB": {"Fe": 3.41, "Os": 1.24}, "net_spin_moment_μB_per_formula_unit": 1.0}, "list_of_orders": [{"order": "the ground state's order (spins opposed in all of the Fe–Os pairs at 3.74 Å, all at 3.85 Å and all at 3.89 Å)", "energy_meV_per_magnetic_atom": 0}, {"order": "spins opposed in all of the Fe–Os pairs at 3.74 Å, half at 3.85 Å and half at 3.89 Å", "energy_meV_per_magnetic_atom": 15.4}, {"order": "spins opposed in none of the Fe–Os pairs at 3.74 Å, all at 3.85 Å and all at 3.89 Å", "energy_meV_per_magnetic_atom": 41}, {"order": "spins opposed in half of the Fe–Os pairs at 3.74 Å, none at 3.85 Å and all at 3.89 Å", "energy_meV_per_magnetic_atom": 44}]}, "structure": {"cell": {"a": 5.489, "b": 9.252, "c": 8.826, "beta": 90.64}, "sites": [["Fe", "4a", 0, 0, 0], ["Pa", "4e", 0, 0.3375, 0.25], ["Os", "4e", 0, 0.6739, 0.25], ["O", "8f", 0.1441, 0.1696, 0.6282], ["O", "8f", 0.1505, 0.4803, 0.6296], ["O", "8f", 0.1952, 0.1699, 0.1313]], "relaxed_in": "r²SCAN+U (U = 2.5 eV on Fe)", "starting_structure": "a calculated one from the Alexandria database"}, "ground_state": {"method": "r²SCAN+U", "program": "dft", "energy_above_hull_meV_per_atom": 156}, "notes_on_the_results": {"notes": ["By their coarse meshes of k-points, the list's energies can be several meV off.", "The crystal's relaxation began in space group P-31c with 18 atoms in the primitive cell, and didn't keep that symmetry.", "Spins are opposed in all of the Fe–Os pairs at 3.74 Å and in all at 3.85 Å.", "This is the lowest state found from 12 collinear starts. The list's distances and energies, per Fe or Os atom, are from rougher runs with fewer k-points, on the structure relaxed from parallel spins. Some spins of a parallel start turned over by themselves, so there is no relaxed parallel state to compare with. The list leaves out further states, from +45 up.", "The electrons with a U may settle in several states, and this is the lowest that a search found in this cell. The orbitals with a U have less symmetry than the starting structure, and the atoms were free to follow.", "The crystal has moments on Os, which has no U, and in our tests on such compounds the gap in r²SCAN+U was typically a third of HSE06's."]}}